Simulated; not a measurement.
{"formula": "Bi4GeTe7", "space_group": "P-3m1", "property": "point defect", "of": {"defect": "Bi vacancy", "site": ["Bi", "2d", "1/3", "2/3", 0.1523]}, "method": {"name": "HSE06 supercell at one k-point, with the atoms held where r²SCAN+rVV10 left them after a search in PBEsol, and corrected for its size", "program": "VASP 6.6.1, with our DFT code for the band gap and the permittivities, and pydefect 0.10.1 for the correction", "known_error": "This sort of defect wasn't checked systematically, but donors' levels deeper than 0.1 eV were 0.3 eV from measured ones on average, and anion vacancies' 0.5 eV."}, "notes": ["At a charge of −1 or above, the vacancy's holes can bond the anions around it in many ways. So further starting structures brought those anions together, or moved one towards the empty site. The most promising new structures, if any, were also relaxed in r²SCAN+rVV10, and count where it finds them clearly lower. A still lower one isn't ruled out.", "The remaining notes are on the crystal's structure and ground state.", "Without spin–orbit coupling, the gap in r²SCAN+rVV10 of a compound of Pb, Bi or Po can be far wider than the real one, as it is in PbTe and Bi₂Te₃.", "With spin–orbit coupling a gap in r²SCAN+rVV10 is usually too narrow, so it needn't be nearer the real one than the gap without."], "caution": "Some of these results are doubtful; see the notes after them.", "structure": {"cell": {"a": 4.359, "c": 24.436}, "sites": [["Bi", "2d", "1/3", "2/3", 0.1523], ["Bi", "2d", "1/3", "2/3", 0.4159], ["Ge", "1a", 0, 0, 0], ["Te", "1b", 0, 0, 0.5], ["Te", "2c", 0, 0, 0.2231], ["Te", "2d", "1/3", "2/3", 0.6549], ["Te", "2d", "1/3", "2/3", 0.9329]], "relaxed_in": "r²SCAN+rVV10", "starting_structure": "a calculated one from the Materials Project"}, "values": {"host_band_gap_eV": 0.95, "stable_charges": [1, -3], "transition_levels": [{"charges": "+1/-3", "above_valence_band_eV": 0.28, "below_conduction_band_eV": 0.67}]}, "ground_state": {"method": "r²SCAN+rVV10", "program": "our DFT code", "energy_above_hull_meV_per_atom": 11, "magnetic_order": "none"}, "notes_on_the_results": {"notes": ["Charges from +1 to −3 were calculated, in a supercell of 84 atoms whose images lie 11.5 Å apart. There, at one mean-value k-point, away from Γ, VASP relaxed 31 defect structures with PBEsol, and then, with r²SCAN+rVV10, the best at each charge that the defect held. A relaxation stops, often at its first step in the second functional, once it is predicted to gain under 4 meV more in the first or 8 meV in the second, and that gain is counted. One that runs out of steps may have up to 50 meV left. The size correction (after Kumagai and Oba) uses a static permittivity taken as 28 to over 200 by axis. In our DFT code's perturbation theory with r²SCAN a polar vibration is too near zero in frequency to fix the permittivity, and that vibration is taken as real and very soft. Of two sites it is on the one that is lowest at a charge of −3, by 0.28 eV in PBEsol. Its other charges were started only there, and on another site its levels may differ.", "VASP then ran HSE06 on five of the defect's structures and on the perfect cell, with the atoms held. Those are the states that were stable in r²SCAN or might become so, and the hybrid hasn't tested any other charge. The valence-band top is the perfect cell's highest level, moved by r²SCAN's step from its k-point to the true top, and the gap of 1.0 eV is HSE06's by our DFT code. Spin–orbit coupling is left out, and may narrow that gap by up to about 1 eV.", "As the Fermi level rises through the gap, the defect's charge goes from +1 to −3. (+1/−3) lies 0.28 eV above the valence-band top and 0.67 eV below the conduction-band bottom. It takes more than one electron at once (negative U), and there the charge 0 lies 0.53 eV higher, −1 lies 0.55 eV higher by a hydrogen-like estimate and −2 lies 0.27 eV higher by a hydrogen-like estimate.", "Counting from the valence-band top, the study from r²SCAN+rVV10's energies, in the same gap, has (+1/−3) at 0.19 eV.", "At a charge of −3, its 6 nearest Te (at first 3.05 to 3.27 Å away) move about 0.05 Å inwards. At a charge of +1, one Te atom nearby moves 2.8 Å, into the empty site, and then has 4 Te at 2.89 to 3.27 Å.", "At a charge of +1 it has in effect become Te on Bi's site beside a vacancy of Te. No barrier to that change was calculated, so a plain vacancy may persist, with other levels. Only the nearest neighbours are listed, so longer bonds may be left out."]}, "run_times": {"this_property": ["Our DFT code, r²SCAN single point, 2 runs (12 atoms): 7 s (27 k-points) and 13 s (144 k-points) on 4 vCPUs (AMD EPYC).", "Our DFT code, r²SCAN single point with band energies (12 atoms, 98 k-points, bands at 39 k-points): 8 s on 16 vCPUs (AMD EPYC).", "Our DFT code, r²SCAN single point with band energies, 2 runs (12 atoms, 98 k-points): 11 s (bands at 3 k-points) and 43 s (bands at 4 k-points) on 4 vCPUs.", "Our DFT code, HSE06 single point with band energies (12 atoms, 36 k-points, bands at 5 k-points): 1.9 min on 16 vCPUs (AMD EPYC).", "Our DFT code, r²SCAN DFPT Γ-point phonons, permittivity and Born charges with their ground state (12 atoms, 98 k-points, 363-point k-mesh for the density and further k-points of its own for the field's response): 2.9 min on 16 vCPUs (AMD EPYC).", "Our DFT code, r²SCAN DFPT Γ-point phonons with their ground state (12 atoms, 288 k-points): 3.2 min on 16 vCPUs (AMD EPYC).", "pydefect, finite-size charge corrections, 38 runs: 3 to 5 s each on 4 vCPUs, summing to 2.3 min.", "Its runs, timed or not, include those on the perfect crystal, and the semilocal search for the defect's structures."]}}